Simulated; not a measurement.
{"formula": "BaSb2B4O12", "space_group": "C2/c", "property": "electronic permittivity and Born charges", "method": {"name": "HSE06 perturbation theory, with the ions held, on the structure from r²SCAN", "program": "dft", "known_error": "In our tests of HSE06 on 19 crystals without moments, the electronic permittivity was typically 2% from the measured one, and at worst 35% too low."}, "notes": ["The indices and the reflectance, at normal incidence, hold well below the gap and above the vibrations, and the polarisability is by Clausius and Mossotti's relation. A single permittivity is a mean over directions, and the single index and the reflectance follow from the mean electronic permittivity. The principal indices are listed lowest first, and the birefringence is their spread.", "Tensors have x along a and y in the plane of a and b, and a Born tensor is that of the atom at its site's listed position, with a row for each direction of the field. An element's sites are numbered in the structure's order.", "The structure's stability wasn't tested in HSE06.", "The values leave out spin–orbit coupling.", "The remaining notes are on the crystal's structure and ground state.", "The gap in r²SCAN is typically 20 to 30% too narrow, by our tests."], "structure": {"cell": {"a": 6.982, "b": 11.857, "c": 11.108, "beta": 102.64}, "sites": [["Ba", "4e", 0, 0.5339, 0.25], ["Sb", "4c", 0.25, 0.25, 0], ["Sb", "4e", 0, 0.1924, 0.25], ["B", "8f", 0.1175, 0.0273, 0.8915], ["B", "8f", 0.1482, 0.1719, 0.6203], ["O", "8f", 0.0279, 0.2617, 0.5872], ["O", "8f", 0.0768, 0.0621, 0.6232], ["O", "8f", 0.1531, 0.3186, 0.3423], ["O", "8f", 0.1627, 0.0768, 0.3543], ["O", "8f", 0.1939, 0.1824, 0.1486], ["O", "8f", 0.2255, 0.4049, 0.0624]], "relaxed_in": "r²SCAN", "starting_structure": "a measured one from the Crystallography Open Database"}, "values": {"electronic_permittivity": 2.97, "refractive_index": 1.72, "principal_refractive_indices": [1.664, 1.751, 1.754], "birefringence": 0.09, "reflectance_below_the_gap": 0.071, "electronic_polarisability_Å3_per_formula_unit": 21.2, "electronic_permittivity_tensor": [[3.05, 0, 0.07], [0, 3.08, 0], [0.07, 0, 2.79]], "born_charges_e": [{"site": "Ba", "mean": 2.8, "tensor": [[3.08, 0, 0.11], [0, 3.03, 0], [0.08, 0, 2.28]]}, {"site": "Sb1", "mean": 4.82, "tensor": [[4.58, 0.94, -0.3], [0.53, 4.62, -0.01], [0.01, 0.02, 5.26]]}, {"site": "Sb2", "mean": 4.98, "tensor": [[5.17, 0, -0.04], [0, 5.02, 0], [-0.56, 0, 4.74]]}, {"site": "B1", "mean": 2.26, "tensor": [[2.3, -0.07, 0.24], [-0.18, 3.06, 0.66], [0.27, 0.94, 1.43]]}, {"site": "B2", "mean": 2.25, "tensor": [[3.05, -0.22, 0.7], [0.54, 2.46, -0.04], [0.95, -0.38, 1.23]]}, {"site": "O1", "mean": -1.71, "tensor": [[-2.1, 0.73, -0.54], [0.36, -1.66, 0], [-0.59, 0.28, -1.36]]}, {"site": "O2", "mean": -1.64, "tensor": [[-1.98, -0.62, -0.2], [-0.76, -2.02, 0.02], [-0.21, 0.07, -0.9]]}, {"site": "O3", "mean": -1.86, "tensor": [[-2.59, -0.29, -0.66], [-0.57, -1.65, -0.25], [-0.71, -0.2, -1.32]]}, {"site": "O4", "mean": -1.89, "tensor": [[-1.44, 0, 0.07], [-0.14, -2.76, 0.68], [0.15, 0.83, -1.48]]}, {"site": "O5", "mean": -1.95, "tensor": [[-2.07, -0.12, 0.64], [-0.18, -1.49, 0.4], [0.71, 0.28, -2.29]]}, {"site": "O6", "mean": -1.76, "tensor": [[-1.57, -0.35, -0.15], [-0.54, -2.28, -0.62], [-0.32, -0.66, -1.44]]}]}, "ground_state": {"method": "r²SCAN", "program": "dft", "energy_above_hull_meV_per_atom": 0, "magnetic_order": "none"}, "run_times": {"this_property": ["HSE06 single point (38 atoms, 9 k-points): 23 s on 16 vCPUs (AMD EPYC).", "HSE06 DFPT permittivity and Born charges with their ground state (38 atoms, 9 k-points): 12 min on 16 vCPUs (AMD EPYC).", "Together these used 3.2 vCPU-hours."]}}